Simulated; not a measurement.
{"formula": "Sc3HfFe8", "space_group": "R3m", "property": "magnetocrystalline anisotropy and orbital moments", "method": {"name": "r²SCAN with spin–orbit coupling, in the projected form, by second variation, summed by tetrahedra, without the spins' canting", "program": "dft", "known_error": "On 20 ferromagnetic metals in our tests, given their measured structures and orders, it had the measured easy direction for 16 and the anisotropy constant within a factor of two for 10, but another order can reverse its sign. r²SCAN has no unique form for spins that can tilt. On 60 random magnets with small cells, in the DFT code but with smearing, older PAW data and coarser k-meshes, the spin–orbit part in its multicollinear form, which we trust less, differed from the projected form's by a median of 21%, and had the other sign for 6."}, "notes": ["With so heavy an element, second variation can be a third off a self-consistent result.", "The anisotropy is for 0 K, and includes the dipolar energy. We haven't tested the orbital moments against measurements.", "An element's sites are numbered as they come in the structure.", "The remaining notes are on the crystal's structure and ground state.", "r²SCAN can give a metal moments that are too large, or that the real one lacks, and can choose the wrong order."], "caution": "Some of these results are doubtful; see the notes after them.", "structure": {"cell": {"a": 4.974, "c": 24.364}, "sites": [["Sc", "3a", 0, 0, 0], ["Sc", "3a", 0, 0, 0.1244], ["Sc", "3a", 0, 0, 0.4985], ["Hf", "3a", 0, 0, 0.6241], ["Fe", "3a", 0, 0, 0.3118], ["Fe", "3a", 0, 0, 0.8117], ["Fe", "9b", 0.1661, 0.8339, 0.8956], ["Fe", "9b", 0.1671, 0.8329, 0.3945]], "relaxed_in": "r²SCAN", "starting_structure": "a calculated one from the Alexandria database"}, "values": {"anisotropy_constant_MJ_per_m3": 0.031, "anisotropy_energy_meV_per_magnetic_atom": 0.0043, "easy_axis": "c", "direction_is_clear_of_the_k_point_error": false, "spin_magnetisation_T": 0.91, "orbital_moments_μB": {"spins along c": {"Sc1": -0.008, "Sc2": -0.003, "Sc3": 0.0, "Hf": -0.051, "Fe1": 0.048, "Fe2": 0.035, "Fe3": 0.047, "Fe4": 0.04}, "spins along a": {"Sc1": -0.002, "Sc2": -0.001, "Sc3": -0.007, "Hf": -0.053, "Fe1": 0.043, "Fe2": 0.045, "Fe3": 0.043, "Fe4": 0.043}}}, "ground_state": {"method": "r²SCAN", "program": "dft", "energy_above_hull_meV_per_atom": 0, "magnetic_order": "ferrimagnetic"}, "notes_on_the_results": {"notes": ["Spin–orbit coupling is added to the collinear state by second variation. In r²SCAN the spin moments within atomic spheres are Sc1 −0.68, Sc2 −0.73, Sc3 −0.72, Hf −0.75, Fe1 2.44, Fe2 2.50, Fe3 2.46, Fe4 2.47 μB. The magnetic atoms are taken to be those of Fe1, Fe2, Fe3 and Fe4.", "The easy axis comes out as c. Spins at right angles to it, along a, cost 0.0043 meV per magnetic atom more, so K = 0.0314 MJ/m³, to within about 0.0194 from the k-points and how they are summed. K is too near its error, so which direction is easier isn't settled.", "In meV per magnetic atom, the energy along a less that along c is made of +0.0037 from spin–orbit coupling in second variation with smearing, +0.0005 from removing the smearing and +0.0001 from the dipolar fields between the atoms (without a sample's shape). Half the change in each element's spin–orbit energy is Sc +0.0016, Hf +0.0066, Fe −0.0021. That splits what two elements cause together equally between them, and would add up to the first part if second order were exact. Here the shares add up to +0.0061, which is far from it, so they are at best a rough guide to which element causes the anisotropy.", "Orbital moments are means over a site's atoms, projected on orthogonalised (Löwdin) atomic orbitals, in second variation, and positive where parallel to the atom's spin.", "The anisotropy field 2|K|/M would be 0.087 T and the hardness 0.22, but no field, magnetic hardness or energy product is given as a value, since K's sign isn't settled.", "The dipolar part is summed over the spin density of the run without spin–orbit coupling. It leaves out each atom's field on itself, taking an atom to be all the points that lie nearest to it.", "In its projected form, r²SCAN sees the spin density only along the direction that is being tested, so a tilt of the spins away from that direction has no exchange field. Symmetry lets the spins cant when they lie along some of these directions. The projected form leaves out the energy of that canting, which can exceed the whole anisotropy, and reverse its sign.", "By the DFT code's own check, second variation's spin–orbit part may be off even in sign, through terms of higher order in the coupling or too coarse a k-mesh.", "The finest k-mesh has 2,048 points. The directions' energies are summed on it by tetrahedra, which have no smearing but converge more slowly with the k-mesh. The density, the spin and orbital moments and the elements' shares have a Gaussian smearing of 0.1 eV. The PAW data and the cutoff, of 561 eV, are the defaults of the DFT code."]}, "run_times": {"this_property": ["r²SCAN single point (12 atoms, 256 k-points, spin-polarised): 89 s on 4 vCPUs (Intel Xeon).", "NumPy and SciPy, dipolar sum over the spin density: 14 s on 4 vCPUs (Intel Xeon).", "r²SCAN single point with force-theorem magnetic anisotropy, continued from the converged state (12 atoms, 256 k-points, 2,048-point k-mesh for the non-self-consistent bands, spin-polarised): 17 min on 4 vCPUs (Intel Xeon).", "Together these used 75 vCPU-minutes."]}}